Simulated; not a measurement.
{"formula": "Ba3SrZn2W2O12", "space_group": "R3m", "property": "point defect", "of": {"defect": "Sr vacancy"}, "method": {"name": "HSE06 supercell at one k-point, with the atoms held where r²SCAN left them after a search in PBEsol, and corrected for its size", "program": "VASP 6.6.1, with our DFT code for the band gap and the permittivities, and pydefect 0.10.1 for the correction"}, "notes": ["Charges from +4 to −2 were calculated, in a supercell of 60 atoms whose images lie 9.9 Å apart. There, at one mean-value k-point, away from Γ, VASP relaxed 40 defect structures with PBEsol, and then, with r²SCAN, the best at each charge that the defect held. A relaxation stops, often at its first step in the second functional, once it is predicted to gain under 4 meV more in the first or 8 meV in the second, and that gain is counted. One that runs out of steps may have up to 50 meV left. The size correction (after Kumagai and Oba) uses a static permittivity of 34 to 36 by axis.", "At a charge of 0 or above, the vacancy's holes can bond the anions around it in many ways. So further starting structures brought those anions together, or moved one towards the empty site. The most promising new structures, if any, were also relaxed in r²SCAN, and count where it finds them clearly lower. A still lower one isn't ruled out.", "Only the nearest neighbours are listed, so longer bonds may be left out.", "In such a compound of W, HSE06's gap may be too wide as well as too narrow, and the levels' depths err with it.", "The remaining notes are on the crystal's structure and ground state.", "In a wide-gap oxide of Ti, V, Nb, Ta, Mo or W, the gap in r²SCAN is typically 0 to 15% below the measured edge of absorption, by our tests."], "caution": "Some of these results are doubtful; see the notes after them.", "values": {"host_band_gap_eV": 4.48, "stable_charges": null, "transition_levels": [{"charges": "+4/+2", "above_valence_band_eV": null, "below_conduction_band_eV": null}, {"charges": "+2/-2", "above_valence_band_eV": 1.02, "below_conduction_band_eV": 3.46}]}, "structure": {"cell": {"a": 5.716, "c": 27.984}, "sites": [["Ba", "3a", 0, 0, 0], ["Ba", "3a", 0, 0, 0.2499], ["Ba", "3a", 0, 0, 0.4997], ["Sr", "3a", 0, 0, 0.7498], ["Zn", "3a", 0, 0, 0.1246], ["Zn", "3a", 0, 0, 0.6251], ["W", "3a", 0, 0, 0.3756], ["W", "3a", 0, 0, 0.8739], ["O", "9b", 0.1576, 0.8424, 0.8339], ["O", "9b", 0.1599, 0.8401, 0.3362], ["O", "9b", 0.1745, 0.8255, 0.0816], ["O", "9b", 0.1748, 0.8252, 0.5806]], "relaxed_in": "r²SCAN", "starting_structure": "a calculated one from the Materials Project"}, "ground_state": {"method": "r²SCAN", "program": "our DFT code", "energy_above_hull_meV_per_atom": 6, "magnetic_order": "none"}, "notes_on_the_results": {"notes": ["VASP then ran HSE06 on six of the defect's structures and on the perfect cell, with the atoms held. Those are the states that were stable in r²SCAN or might become so, and the hybrid hasn't tested any other charge. The valence-band top is the perfect cell's highest level, moved by r²SCAN's step from its k-point to the true top, and the gap of 4.5 eV is HSE06's by our DFT code. These values leave out spin–orbit coupling, which narrows the ground state's gap by 0.09 eV.", "As the Fermi level rises through the gap, the defect's charge seems to go from +4 to +2, then −2. (+4/+2) isn't settled: at a charge of +3, its electron might trap itself in so polar a crystal, and no distortion that would trap it was calculated. Whatever that state's energy, the charges +4 and +2 cross 0.07 eV above the valence-band top and 4.41 eV below the conduction-band bottom. The charge of +2 may not be stable at all, since the state at a charge of +3 may lie lower. (+2/−2) lies 1.02 eV above the valence-band top and 3.46 eV below the conduction-band bottom. It takes more than one electron at once (negative U), and there the charge +1 lies 0.32 eV higher, 0 lies 0.23 eV higher and −1 lies 0.29 eV higher.", "Counting from the valence-band top, the study from r²SCAN's energies, in the same gap, has (+4/+2) unsettled at 0.02 eV; (+2/−2) at 0.94 eV.", "At a charge of −2, its 12 nearest O (at first 2.83 to 2.86 Å away) move about 0.1 Å outwards. At a charge of +2, one O atom nearby moves 2.4 Å towards the site, and then has 2 O at 1.48 Å. At a charge of +4, one O atom nearby moves 2.6 Å, into the empty site, and then has 2 O at 1.48 Å, and 5 atoms have between them formed 3 O–O bonds of 1.48 to 1.53 Å.", "At a charge of +1, HSE06 leaves a force of 2.0 eV/Å, net of any in the perfect cell, on an atom of a localised state that misses being stable by 0.32 eV, so that state might gain up to some tenths of an eV by relaxing.", "The study in r²SCAN has these doubts, which the hybrid hasn't tested. With the Fermi level at the valence-band top, Ba on Sr's site and a distant vacancy of Ba together cost 1.1 eV less, so there this vacancy may turn into such a pair."], "on_the_method": {"known_error": "This sort of defect wasn't checked systematically, but donors' levels deeper than 0.1 eV were 0.3 eV from measured ones on average, and anion vacancies' 0.5 eV."}}, "run_times": {"this_property": ["Our DFT code, r²SCAN single point (20 atoms, 32 k-points): 15 s on 4 vCPUs (Intel Xeon).", "Our DFT code, HSE06 single point with band energies (20 atoms, 25 k-points, bands at 3 k-points): 63 s on 16 vCPUs (AMD EPYC).", "Our DFT code, r²SCAN single point with band energies (20 atoms, 108 k-points, bands at 4 k-points): 24 s on 4 vCPUs (Intel Xeon).", "Our DFT code, r²SCAN DFPT Γ-point phonons, permittivity and Born charges with their ground state (20 atoms, 32 k-points, further k-points of its own for the field's response): 41 s on 16 vCPUs (AMD EPYC).", "pydefect, finite-size charge corrections, 44 runs: 2 to 4 s each on 4 vCPUs, summing to 1.8 min.", "Its runs, timed or not, include those on the perfect crystal, and the semilocal search for the defect's structures."]}}